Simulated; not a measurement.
{"formula": "Cs2RbAcCl6", "space_group": "C2/m", "property": "spin–orbit splittings at the band edges", "method": {"name": "r²SCAN with spin–orbit coupling", "program": "dft", "known_error": "In our tests on 11 semiconductors with no atom heavier than tellurium, r²SCAN's split-off energies were typically 5% under the measured ones (in Carrier and Wei, arXiv:cond-mat/0403409), while its gaps are usually too narrow, and its spin splittings have had only one test against measurement (Sakano et al., arXiv:1205.3005)."}, "notes": ["The bands, and so the gap, were made self-consistent with spin–orbit coupling, with no atom moved.", "The crystal has an inversion, which with time reversal keeps every level twofold, so no band's spins are split.", "Coordinates of k are in the reciprocal axes of the conventional cell.", "The remaining notes are on the crystal's structure and ground state.", "The gap of a halide in r²SCAN+rVV10 is typically 25 to 35% too narrow, by our tests."], "structure": {"cell": {"a": 13.814, "b": 7.978, "c": 8.462, "beta": 123.4}, "sites": [["Cs", "4i", 0.2437, 0, 0.7328], ["Rb", "2a", 0, 0, 0], ["Ac", "2d", 0, 0.5, 0.5], ["Cl", "4i", 0.2702, 0, 0.1621], ["Cl", "8j", 0.0685, 0.2509, 0.3363]], "relaxed_in": "r²SCAN+rVV10", "starting_structure": "a calculated one from the Alexandria database"}, "values": {"r²SCAN_gap_without_the_coupling_eV": 5.78, "r²SCAN_gap_with_the_coupling_eV": 5.78, "valence_top_at": "zone-boundary point k = (0, 0, 0.5)", "conduction_bottom_at": "Γ", "valence_spin_splitting_meV": 0, "valence_spin_splitting_coefficient_α_eV_Å": 0, "conduction_spin_splitting_meV": 0, "conduction_spin_splitting_coefficient_α_eV_Å": 0}, "ground_state": {"method": "r²SCAN+rVV10", "program": "dft", "energy_above_hull_meV_per_atom": 64, "magnetic_order": "none"}, "notes_on_the_results": {"notes": ["Without the coupling, neither edge is a threefold level that lies clear of the other bands, so no split-off energy is given."]}, "run_times": {"this_property": ["r²SCAN single point, 2 runs (10 atoms): 18 s (3×3×3 k-mesh) and 62 s (5×5×5 k-mesh) on 4 vCPUs (Intel Xeon).", "r²SCAN single point with band energies (10 atoms, 3×3×3 k-mesh, bands at 73 k-points): 42 s on 16 vCPUs (Intel Xeon).", "r²SCAN single point with band energies, 2 runs (10 atoms, 3×3×3 k-mesh): 28 s (bands at 15 k-points) and 38 s (bands at 21 k-points) on 4 vCPUs (Intel Xeon).", "r²SCAN+SOC single point with band energies (10 atoms, 3×3×3 k-mesh, with a search for the band edges over many further k-points): 5.5 min on 16 vCPUs (Intel Xeon).", "Together these used 1.8 vCPU-hours."]}}